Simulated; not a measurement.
{"formula": "KAgZrS3", "space_group": "P2_1/m", "property": "refractive index and optical absorption", "method": {"name": "r²SCAN by independent particles, moved to HSE06's gap, without excitons, local fields, phonons or spin–orbit coupling", "program": "dft", "known_error": "In our tests on 54 crystals with direct gaps over 1.2 eV, it missed the refractive index measured below the gap by 3% on average, while Abbe numbers were about a quarter too high, and absorption near the edge was often only half the measured."}, "notes": ["The onsets share the error of HSE06's gap. In our tests on nine compounds of Cu with an early transition metal, HSE06 was usually too wide, by 0.3 eV on average, and in two such oxides of Ag it was within 0.25.", "The remaining notes are on the crystal's structure and ground state.", "r²SCAN puts Cu's and Ag's filled d levels too high, so such a compound's gap is typically 0.6 to 1.1 eV too narrow, and can close."], "caution": "Some of these results are doubtful; see the notes after them.", "structure": {"cell": {"a": 8.339, "b": 3.86, "c": 9.355, "beta": 108.72}, "sites": [["K", "2e", 0.2322, 0.25, 0.2644], ["Ag", "2e", 0.0746, 0.25, 0.6065], ["Zr", "2e", 0.6834, 0.25, 0.1568], ["S", "2e", 0.1237, 0.25, 0.8817], ["S", "2e", 0.5361, 0.25, 0.8603], ["S", "2e", 0.7423, 0.25, 0.439]], "relaxed_in": "r²SCAN", "starting_structure": "a calculated one from the Alexandria database"}, "values": {"refractive_index_at_long_wavelengths": 2.48, "electronic_permittivity": 6.13, "refractive_index_at_589_nm": 2.73, "refractive_index_at_589_nm_by_polarisation": {"at 22° from a": 2.49, "along b": 2.84, "at 41° from c": 2.86}, "birefringence_at_long_wavelengths": 0.253, "birefringence_at_589_nm": 0.376, "abbe_number": null, "onset_of_direct_absorption_at_1_per_μm_eV": 2.34, "onset_above_band_gap_eV": 0.68, "onset_of_direct_absorption_at_10_per_μm_eV": 2.98, "direct_absorption_at_589_nm_per_μm": 0.54, "efficiency_of_an_ideal_solar_cell_0.5_μm_thick_by_direct_absorption_percent": 14.5}, "ground_state": {"method": "r²SCAN", "program": "dft", "energy_above_hull_meV_per_atom": 0, "magnetic_order": "none"}, "notes_on_the_results": {"notes": ["Every transition is moved up by 0.57 eV, which makes the least direct gap 1.74 eV, as in HSE06. The band gap in HSE06 is 1.65 eV, and without phonons nothing is absorbed between the two.", "The transition across r²SCAN's least direct gap, at Γ, is forbidden or nearly so: its Kane energy 2|p|²/m is under 0.01 eV. The first transition at that point whose mean Kane energy is 1 eV or more lies 1.22 eV higher.", "Direct absorption that is under 1 per μm, but can still matter in a thick piece, begins at the least direct gap of 1.74 eV.", "Some polarisation reaches 1 per μm at 2.26 eV, and at 2.53 eV all of them do, a spread of 0.27 eV. The first polarisation lies along b and the last at 9° from a, 90° apart.", "Up to 9 eV, the mean ε₂, smoothed by 0.1 eV, has peaks of 8.5 at 3.9 eV and 7.7 at 5.8 eV.", "Light of 589 nm lies above the direct gap, so the index there is the real part of a complex one, which we haven't tested and which can change fast with the wavelength. The mean index rises by 0.2918 from 656 to 486 nm, for an Abbe number of 5.9, which doesn't count, since the crystal absorbs at or near those wavelengths.", "Sunlight (AM1.5G) offers 24.0 mA/cm² above the band gap of 1.65 eV, of which a film 500 nm thick on a mirror, with no reflection at its front, absorbs 11.8 by direct transitions. With only the radiative loss of a perfect absorber with that gap, a film's efficiency would be 14.5%."]}, "run_times": {"this_property": ["HSE06 single point with band energies (12 atoms, 70 k-points, bands at 2 k-points): 60 s on 16 vCPUs (Intel Xeon).", "r²SCAN single point with independent-particle optics (12 atoms, 60 k-points, 30-point k-mesh for the optics, 121 bands, k·p interpolation between the k-points): 78 s on 4 vCPUs (Intel Xeon).", "r²SCAN single point with independent-particle optics (12 atoms, 60 k-points, 1 k-point for the optics, 29 empty bands): 32 s on 4 vCPUs (Intel Xeon).", "Together these used 23 vCPU-minutes."]}}